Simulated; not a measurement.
{"formula": "HgSc2S4", "space_group": "Fd-3m", "property": "elastic stiffness", "method": {"name": "r²SCAN, from the stresses under strains of about 1% with the atoms relaxed, at 0 K", "program": "dft", "known_error": "In our tests of r²SCAN on semiconductors and insulators without moments, the bulk modulus was typically 6% from the measured one (167 crystals), and the shear modulus 4%, mostly too high (57)."}, "notes": ["The constants are the independent ones, in Voigt's notation.", "The first three moduli are a polycrystal's, as Hill's means of Reuss's and Voigt's bounds, and they give the sound speeds and the Debye temperature. The hydrostatic bulk modulus is a single crystal's, in the limit of zero pressure. The minimum conductivity is Cahill's estimate of what vibrations alone would carry in the same solid fully disordered, at high temperature, and isn't the crystal's.", "An elastically stable crystal can still have unstable vibrations.", "The values leave out spin–orbit coupling."], "caution": "The crystal's structure or ground state is in some doubt; see the notes after the results.", "values": {"bulk_modulus_GPa": 75.7, "shear_modulus_GPa": 25.7, "young_modulus_GPa": 69.2, "poisson_ratio": 0.35, "elastically_stable": true, "elastic_constants_GPa": {"C11": 96.5, "C12": 65.4, "C44": 35.9}, "density_g_per_cm3": 4.42, "hydrostatic_bulk_modulus_GPa": 75.7, "bulk_modulus_bounds_GPa": [75.7, 75.7], "shear_modulus_bounds_GPa": [23.5, 27.8], "universal_anisotropy_index": 0.89, "bulk_over_shear_modulus": 2.95, "young_moduli_along_x_y_z_GPa": [43.7, 43.7, 43.7], "linear_compressibilities_along_x_y_z_per_TPa": [4.4, 4.4, 4.4], "longitudinal_sound_speed_km_per_s": 4.98, "transverse_sound_speed_km_per_s": 2.41, "mean_sound_speed_km_per_s": 2.71, "debye_temperature_K": 286, "minimum_lattice_thermal_conductivity_W_per_m_K": 0.69}, "structure": {"origin_choice": 2, "cell": {"a": 10.793}, "sites": [["Hg", "8a", 0.125, 0.125, 0.125], ["Sc", "16d", 0.5, 0.5, 0.5], ["S", "32e", 0.2609, 0.2609, 0.2609]], "relaxed_in": "r²SCAN", "starting_structure": "a calculated one, made by putting other elements into a structure from the Materials Project or the Crystallography Open Database and relaxing it with the learned potential PET-OMat"}, "ground_state": {"method": "r²SCAN", "program": "dft", "energy_above_hull_meV_per_atom": 0, "magnetic_order": "none"}, "notes_on_the_results": {"notes": ["The remaining notes are on the crystal's structure and ground state.", "Without spin–orbit coupling, a narrow gap in r²SCAN of a compound of Sb, Te, Hg or Tl can be too wide as well as too narrow."]}, "run_times": {"this_property": ["r²SCAN relaxation in a fixed cell for the elastic constants, 3 runs (14 atoms, 6×6×6 k-mesh): from 10 s (2 steps) to 28 s (3 steps) on 16 vCPUs (Intel Xeon), summing to 61 s."]}}